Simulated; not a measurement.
{"formula": "YZrIrO6", "space_group": "P-31c", "property": "effective masses", "method": {"name": "r²SCAN without spin–orbit coupling or phonons, as the bare bands' conductivity masses, averaged over each edge's carriers at 300 K", "program": "The DFT code and BoltzTraP2 26.3.1"}, "notes": ["A carrier's mass is the harmonic mean over directions.", "The distance to the next band is the least at one k-point, among the states within 0.1 eV of the edge.", "The masses are averaged over magnetic domains.", "Spin–orbit coupling on its heavy atoms can change the masses markedly.", "The moments are held in their order, which a real crystal may have lost at 300 K. Another order, even of nearly the same energy, can halve or double a heavy mass.", "Values are capped at 50 mₑ. A heavier mass is only rough, and the interpolation's noise can make it far too light.", "Coordinates of k are in the reciprocal axes of the conventional cell.", "The remaining notes are on the crystal's structure and ground state.", "The magnetic orders were compared without spin–orbit coupling, which is strong on Ir, and can change which is lowest.", "r²SCAN can choose the wrong magnetic order, or give one to a crystal that really has none."], "caution": "Some of these results are doubtful; see the notes after them.", "values": {"electron_mass_mₑ": 9.8, "electron_masses_by_direction_mₑ": {"in the ab plane": 6.7, "along c": "over 50"}, "electron_density_of_states_mass_mₑ": 12, "effective_density_of_conduction_states_at_300_K_per_cm3": 1.1e+21, "conduction_bottom_at": "near k = (0.44, −0.22, 0.46)", "distance_to_the_next_conduction_band_of_its_spin_eV": 0.07, "hole_mass_mₑ": 6.3, "hole_masses_by_direction_mₑ": {"in the ab plane": 6.7, "along c": 5.5}, "hole_density_of_states_mass_mₑ": 9.4, "effective_density_of_valence_states_at_300_K_per_cm3": 7.3e+20, "valence_top_at": "near k = (0.44, −0.22, 0.46)", "distance_to_the_next_valence_band_of_its_spin_eV": 0.29}, "structure": {"cell": {"a": 5.265, "c": 9.784}, "sites": [["Y", "2b", 0, 0, 0], ["Zr", "2c", "1/3", "2/3", 0.25], ["Ir", "2d", "2/3", "1/3", 0.25], ["O", "12i", 0.0187, 0.3609, 0.6371]], "relaxed_in": "r²SCAN", "starting_structure": "a calculated one from the Alexandria database"}, "ground_state": {"method": "r²SCAN", "program": "dft", "energy_above_hull_meV_per_atom": 103, "magnetic_order": "antiferromagnetic"}, "notes_on_the_results": {"notes": ["Electrons, whose edge lies at a point near k = (0.44, −0.22, 0.46): 6.71 mₑ in the ab plane and 120 along c, with a harmonic mean of 9.78. Their density-of-states mass, with all bands and valleys, is 12.1 mₑ. At the edge's own wavevector, the next band of its spin lies 0.38 eV higher. Among the states within 0.1 eV of the edge, that vertical distance falls to about 0.07 eV.", "The gap of these bands, 0.37 eV, is well under HSE06's, 1.58, but HSE06 can overstate the gaps of such compounds, so either may be the nearer.", "The real crystal may be a metal, without these band edges.", "The remaining notes are on the crystal's structure and ground state.", "A distortion to a lower symmetry strains the crystal by up to 0.7% and shifts atoms by up to 0.08 Å, which is averaged out in the structure that is given.", "Without a U, the gap in r²SCAN of a compound with moments on an open d shell can be several times too narrow.", "By the formula's charges, its Ir has four 5d electrons, and in an octahedron spin–orbit coupling usually leaves such an ion with no moment (J = 0). So the real crystal may well have no moments on Ir, and no order of them. In our tests K₂OsBr₆ and Ba₂YIrO₆ kept their moments even with the coupling, though both are really non-magnetic (Warzanowski et al., doi:10.1103/PhysRevB.108.125120, 2023; and Hammerath et al., arXiv:1707.06027, 2017)."], "on_the_method": {"known_error": "We have no test on magnets or on bands as narrow as its electrons' and holes', whose masses depend strongly on the functional, and whose real carriers often hop as small polarons."}}, "run_times": {"this_property": ["r²SCAN single point with band energies, 5 runs (18 atoms, 160 k-points, spin-polarised): from 20 s (bands at 2 k-points) to 87 s (bands at 320 k-points) on 16 vCPUs (AMD EPYC), summing to 5.1 min.", "BoltzTraP2, band interpolation and Boltzmann transport (18 atoms, 8 bands, 334 irreducible k-points): 6 s on 4 vCPUs (Intel Xeon).", "Together these used 82 vCPU-minutes."]}}